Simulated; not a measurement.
{"guest": "B", "face": "NiAl(110)", "about": "B in place of Ni, from the face inwards. That bears on whether it gathers at the face of a growing film of NiAl, or is buried in it. The face was cut from the crystal with a = 2.88 Å, with Al and Ni outermost.", "method": "Plane-wave PAW DFT in VASP 6.6.1, with its usual datasets at 450 eV. rev-vdW-DF2 made the structures, from the proposals of the learned potential PET-MAD. RPBE, BEEF-vdW and r²SCAN+rVV10 are single points on those, with all lengths scaled to each one's own lattice. The face is an ideal one, in a small cell with no other defect, and energies are electronic unless they say otherwise. The slab is Al36Ni36, 10.3 Å thick with its lowest 24 atoms held, in a cell of 0.70 nm² by 23.7 Å. Its k-mesh is 3×3 for structures and 4×4 shifted for energies, which are extrapolated from a Gaussian smearing of 0.2 eV, and have a dipole correction. The slab's runs have no spin, and each state was tested for a magnet from one start in rev-vdW-DF2. Against rev-vdW-DF2's, lengths are +1.3% in RPBE, +0.7% in BEEF-vdW, -0.7% in r²SCAN+rVV10. The guest is counted from BH3 less 3/2 H2, in the gas, and the atom that it replaces from ferromagnetic solid Ni, which needn't be in equilibrium with this compound.", "search": "One Ni atom was replaced in each of 3 of its planes. At each site, PET-MAD relaxed 32 starts up to 1.5 Å off the site, and DFT the lowest one or two that stayed within 2.4 Å of it and left the other atoms on theirs. Any structure in which whole planes of the film had slid was set aside, even if lower, since these values are for the unfaulted film. The guest may be lower between the atoms, on top of the face, or where a neighbour has filled the site, none of which is sought here, and nor is any barrier.", "known_errors": ["Our check against measurements, mostly quoted ones, had only lone atoms in pure metals, with no halogen and only two on a lattice site. It added the interstitials' zero-point energies. For the deepest H's energy against the enthalpy of solution in the bulk, in 14 cases (H), rev-vdW-DF2 was off by a mean 0.11 eV (24% of their mean size), and by 21% in the changes between them, which met our mark. The first figure is 42% in RPBE, 52% in BEEF-vdW and 23% in r²SCAN+rVV10. For the face's state against the deepest, beside the enthalpy of segregation, in 15 cases (C, S, Si and H), rev-vdW-DF2 was off by a mean 0.29 eV (23% of their mean size), and by 56% in the changes between them, which missed our mark. The first figure is 25% in RPBE, 25% in BEEF-vdW and 30% in r²SCAN+rVV10. Those on a lattice site were off by 0.70 eV (50%) and 0.75 eV (79%), against measurements that we had marked beforehand as weak.", "In random samples, the differences between a case's states and tops moved by a mean 0.01 eV (1% of their mean size) and at most 0.10 eV, in 174 cases, with two more k-points each way in rev-vdW-DF2. Lone atoms' formation energies then moved by a mean 0.01 eV (1% of their mean size) and at most 0.14 eV, in 171 cases. The Bader charges' grid wasn't tested.", "Our DFT code, a second code with its own datasets, differed on the energies between states and tops by a mean 0.02 eV (1% of their mean size) and at most 0.14 eV, in 122 cases, and in r²SCAN+rVV10 by a mean 0.02 eV (1% of their mean size) and at most 0.15 eV, in 122 cases. It didn't repeat the formation energies.", "On lattice sites, a larger slab moved those differences in rev-vdW-DF2 by a mean 0.11 eV (13% of their mean size) and at most 0.53 eV, in 18 cases, and the formation energies by a mean 0.09 eV (5% of their mean size) and at most 0.59 eV, in 20 cases.", "Between the atoms, a larger slab moved those differences in rev-vdW-DF2 by a mean 0.08 eV (4% of their mean size) and at most 0.37 eV, in 9 cases, and the formation energies by a mean 0.05 eV (4% of their mean size) and at most 0.20 eV, in 9 cases.", "With three times the starts, on the same potential, 1 of 119 states and 1 of 15 tops were new or over 0.05 eV lower."], "sites": [{"site_under_the_outermost_atoms_Å": 0.2, "the_guest_lies": "in the site", "formation_energy_eV": {"rev-vdW-DF2": 1.11, "RPBE": 1.42, "BEEF-vdW": 1.4, "r²SCAN+rVV10": 1.18, "range": "0.31 eV, 24% of their mean size", "signs": "agree"}, "energy_over_that_at_4.2_Å_eV": {"rev-vdW-DF2": -0.59, "RPBE": -0.54, "BEEF-vdW": -0.52, "r²SCAN+rVV10": -0.63, "range": "0.11 eV, 19% of their mean size", "signs": "agree"}, "in_rev-vdW-DF2": {"move_off_the_site_Å": 0.75, "height_over_the_clean_face's_outermost_atoms_Å": -0.36, "nearest_neighbours_Å": {"Ni": [2.13, 2.31], "Al": [2.18, 2.2, 2.44, 2.54, 2.55]}, "bader_charge_e": -1.57, "largest_move_of_a_film_atom_Å": 0.4, "it_and_its_neighbours_Å": "B 0.00 0.00 -0.36; Ni 0.42 -2.09 -0.22; Al 2.09 -0.28 0.18; Al -0.21 -1.05 -2.28; Ni 1.27 0.89 -2.07; Al 0.78 2.29 0.00; Al -1.96 -1.59 -0.09; Al -1.09 1.62 -1.99"}}, {"site_under_the_outermost_atoms_Å": 2.1, "the_guest_lies": "beside or over the vacancy, rather than in it", "formation_energy_eV": {"rev-vdW-DF2": 1.26, "RPBE": 1.57, "BEEF-vdW": 1.62, "r²SCAN+rVV10": 1.45, "range": "0.36 eV, 24% of their mean size", "signs": "agree"}, "energy_over_that_at_4.2_Å_eV": {"rev-vdW-DF2": -0.44, "RPBE": -0.38, "BEEF-vdW": -0.3, "r²SCAN+rVV10": -0.36, "range": "0.14 eV, 38% of their mean size", "signs": "agree"}, "in_rev-vdW-DF2": {"move_off_the_site_Å": 1.1, "height_over_the_clean_face's_outermost_atoms_Å": -1.29, "nearest_neighbours_Å": {"Ni": [2.14, 2.14, 2.19], "Al": [2.22, 2.36, 2.37, 2.44]}, "bader_charge_e": -1.03, "largest_move_of_a_film_atom_Å": 0.74, "it_and_its_neighbours_Å": "B 0.00 0.00 -1.29; Ni 1.53 1.05 -0.22; Ni -1.85 -0.15 -0.22; Ni 0.68 -1.96 -2.00; Al 0.36 -1.04 0.65; Al 2.18 -0.04 -2.18; Al -1.68 -1.41 -2.18; Al -0.72 2.01 -0.09"}}, {"site_under_the_outermost_atoms_Å": 4.2, "the_guest_lies": "in the site", "formation_energy_eV": {"rev-vdW-DF2": 1.7, "RPBE": 1.96, "BEEF-vdW": 1.92, "r²SCAN+rVV10": 1.8, "range": "0.26 eV, 14% of their mean size", "signs": "agree"}, "in_rev-vdW-DF2": {"move_off_the_site_Å": 0.01, "height_over_the_clean_face's_outermost_atoms_Å": -4.16, "nearest_neighbours_Å": {"Al": [2.42, 2.43, 2.45, 2.45, 2.45, 2.46, 2.46, 2.46], "Ni": [2.87, 2.89, 2.9, 2.92, 2.94, 2.94]}, "bader_charge_e": -1.78, "largest_move_of_a_film_atom_Å": 0.07, "it_and_its_neighbours_Å": "B 0.00 0.00 -4.16; Al 0.48 -1.32 -2.18; Al -0.47 1.34 -2.19; Al 0.47 -1.32 -6.17; Al -1.42 -2.00 -4.18; Al -0.47 1.33 -6.16; Al 2.36 -0.66 -4.18; Al -2.36 0.68 -4.18; Al 1.42 2.01 -4.18; Ni -1.93 -0.68 -2.15; Ni 1.95 0.70 -2.14; Ni 0.97 -2.74 -4.18; Ni -0.97 2.75 -4.18; Ni 1.95 0.70 -6.24; Ni -1.96 -0.69 -6.24"}}], "run_times": ["rev-vdW-DF2 single points on a crystal at several volumes in VASP, 2 runs (1 to 2 atoms): 356 to 381 s each on 16 vCPUs (AMD EPYC).", "RPBE single points on a crystal at several volumes in VASP, 2 runs (1 to 2 atoms): 28 to 41 s each on 16 vCPUs (AMD EPYC).", "BEEF-vdW single points on a crystal at several volumes in VASP, 2 runs (1 to 2 atoms): 380 to 385 s each on 16 vCPUs (AMD EPYC).", "r²SCAN+rVV10 single points on a crystal at several volumes in VASP, 2 runs (1 to 2 atoms): 86 to 106 s each on 16 vCPUs (AMD EPYC).", "a search with the learned potential PET-MAD, 4 runs (72 atoms): 53 to 93 s each on 16 vCPUs (AMD EPYC).", "rev-vdW-DF2 relaxation of a slab in VASP, with the learned potential PET-MAD choosing the steps, 7 runs (72 atoms): 704 to 1,490 s each on 16 vCPUs (AMD EPYC).", "rev-vdW-DF2 single point on a slab in VASP, with Bader's charges by critic2, 5 runs (72 atoms): 419 to 701 s each on 16 vCPUs (AMD EPYC, Intel Xeon).", "RPBE, BEEF-vdW and r²SCAN+rVV10 single points on a slab in VASP, 4 runs (72 atoms): 2,155 to 2,745 s each on 16 vCPUs (AMD EPYC).", "rev-vdW-DF2 test for spin in VASP, 4 runs (72 atoms): 1,270 to 2,224 s each on 16 vCPUs (AMD EPYC, Intel Xeon).", "rev-vdW-DF2 relaxation of a molecule, and its single points in four functionals, in VASP, 2 runs (2 to 4 atoms): 132 to 462 s each on 16 vCPUs (AMD EPYC)."]}